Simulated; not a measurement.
{"material": "I4/m Nb₄N₅(100) on R-3m PdCoO₂(01-15)", "family": "joints between two conductors", "design": {"substrate": "PdCoO2", "film": "Nb4N5", "fit": 1}, "method": "One abrupt interface between two stoichiometric slabs in vacuum, at 0 K, with the film strained to the substrate. Indices are on the axes of each space group's standard setting. Each crystal was relaxed beforehand in r²SCAN+rVV10 in VASP. The learned potential PET-MAD ranked its faces and endings, and with D3 chose the arrangement, and but for magnetic metals and some other magnets set the film's thinning and inner displacements and each slab's far face, which DFT holds as they are. r²SCAN+rVV10 in our DFT code (PAW, 480 eV, dipole correction) relaxed up to 6 Å on each side of the interface, and the same atoms of each slab alone, for up to three pairs of endings. The values are those of the pair with the highest work of separation less the cost of its two cuts, which is the potential's less what the bare slabs gain in DFT.", "check_against_measurements": {"summary": "The works were compared with published values for 30 pairs. The 6 pairs of solid elements, whose values rest on estimated surface energies, were 0.27 J/m² off (root mean square), but the 24 of a metal on a carbide, nitride or boride, mostly measured as liquid drops and then raised by 28% (the median by which the solid metals' calculated surface energies exceed their liquids' measured surface tensions), were 1.3 J/m² too high on average, and their differences hardly beat predicting none (1.15 against 1.26 J/m²). The work functions of 41 faces, nearly all of elements, were 0.31 eV off, and 0.11 eV too low on average. Works between other compounds, and the distance, are unchecked. About a fifth of the library was added after this comparison: most of its magnets, ordered alloys and semimetals, every crystal of over 24 atoms, and those with Pr, Nd or a noble gas.", "properties": {"work of separation": {"bar": "missed, with an error in a change of 1.18 J/m², against a bar of 0.45 and 1.44 for predicting no change", "least_change_taken_as_resolved": "1.45 J/m²"}, "contact potential": {"bar": "missed, with an error in a change of 0.41 eV, against a bar of 0.30 and 0.82 for predicting no change", "least_change_taken_as_resolved": "0.45 eV"}}}, "warnings": ["Nothing tests how far the two crystals would react in time, or whether this interface could be grown. Other faces, endings or oxygen contents can give very different values."], "substrate": {"formula": "PdCoO2", "space_group": "R-3m", "lattice_lengths_A": [2.817, 2.817, 17.74], "face": "(01-15)", "cells_in_the_ending": 1, "outer_planes_before_relaxing": "Pd, CoO₂ at 1.0 Å, Pd at 2.0 Å, CoO₂ at 3.0 Å", "on_the_relaxed_bare_face": "each element's outermost atom lies at a depth of 0.0 Å for Pd, 0.7 Å for O and 0.9 Å for Co", "bare_work_function_eV": 4.3}, "film": {"formula": "Nb4N5", "space_group": "I4/m", "lattice_lengths_A": [6.866, 6.866, 4.275], "face": "(100)", "cells_in_the_ending": 1, "outer_planes_before_relaxing": "NbN, NbN at 0.8 Å, NbN at 1.4 Å, NbN at 2.1 Å", "on_the_relaxed_bare_face": "each element's outermost atom lies at a depth of 0.0 Å for N and 0.3 Å for Nb", "note": "The lattice lengths are the unstrained crystal's, and the bare levels the strained film's.", "bare_work_function_eV": 3.28}, "fit": "2 cells of Nb₄N₅(100) on 3 of PdCoO₂(01-15), with [01-1] along [31-4-1], in 60.6 Å² and 144 atoms; the film is strained by +4.5% and −1.2% in the plane and −0.5% along its normal", "values": {"work_of_separation_J_per_m2": 2.93, "shortest_distance_across_A": 2.06, "contact_potential_eV": -1.02}, "standard_errors": {}, "definitions": {"work_of_separation_J_per_m2": "The energy to part the interface into two relaxed slabs, with the film still strained.", "shortest_distance_across_A": "The shortest distance between an atom of the substrate and one of the film.", "contact_potential_eV": "The film's work function less the substrate's, on the bare faces that join."}, "search": ["the learned potential PET-MAD, with D3's dispersion, relaxed 96 placings of 6 pairs of endings, and has a work of separation of 2.81 J/m² for this one", "PdCoO₂ ends, before relaxing and in one cell of its face, in Pd, CoO₂ at 1.0 Å, Pd at 2.0 Å, CoO₂ at 3.0 Å", "Nb₄N₅ ends, before relaxing and in one cell of its face, in NbN, NbN at 0.8 Å, NbN at 1.4 Å, NbN at 2.1 Å"], "other_endings": ["in the same DFT with PdCoO₂ ending in CoO₂, Pd at 1.1 Å, CoO₂ at 2.1 Å, which ranks 0.17 J/m² behind: contact potential −2.47 eV and work of separation 2.76 J/m², with a bare work function of 5.75 eV for PdCoO₂ and Nb–O nearest across (its joined cell's furthest atom, of Nb, moved 0.47 Å)", "in the same DFT with PdCoO₂ ending in CoO₂, Pd at 1.1 Å, CoO₂ at 2.1 Å and Nb₄N₅ ending in NbN, NbN at 0.8 Å, N at 1.5 Å, NbN at 2.2 Å, which ranks 0.38 J/m² behind: contact potential −2.73 eV and work of separation 2.65 J/m², with a bare work function of 5.75 eV for PdCoO₂, a bare work function of 3.02 eV for Nb₄N₅ and Nb–O nearest across (its joined cell's furthest atom, of Nb, moved 0.34 Å)"], "bonding": "shortest distance across 2.06 Å (Nb–O, the film's atom first); contacts within 1.17 times their covalent radii and 0.7 Å of both atoms' shortest: Nb–O 4.9 per nm² at 2.06–2.11 Å, N–Pd 3.3 per nm² at 2.12 Å, Nb–Pd 3.3 per nm² at 2.49–2.63 Å, Nb–Co 4.9 per nm² at 2.66–3.00 Å", "structure": {"cell_A": [[-4.226, -7.176, 0.0], [4.226, -7.176, 0.0], [0.0, 0.0, 38.4]], "symbols": "O Co O Pd O Co O Pd O Co O Pd O Co O Pd O Co O Pd O Co O Pd O Co O Pd O Co O Pd O Co O Pd O Co O Pd O Co O Pd O Co O Pd O Co O Pd O Co O Pd O Co O Pd O Co O Pd O Co O Pd O Co O Pd N N Nb N Nb Nb N Nb N N N Nb N Nb Nb N Nb N N N Nb N Nb Nb N Nb N N N Nb N Nb Nb N Nb N N N Nb N Nb Nb N Nb N N N Nb N Nb Nb N Nb N N N Nb N Nb Nb N Nb N N N Nb N Nb Nb N Nb N", "substrate_atoms": 72, "positions_from_the_learned_potential_A": [[-0.0, -2.41, 6.68], [2.82, -8.42, 6.9], [-1.41, -7.18, 6.93], [-0.0, -3.98, 7.85], [2.82, -8.17, 8.71], [-1.41, -6.93, 8.79], [-0.0, -5.68, 8.92], [-1.41, -2.65, 9.83], [-1.41, -6.78, 10.69], [-0.0, -5.55, 10.81], [-1.41, -4.29, 10.95], [-0.0, -1.25, 11.82], [0.0, -5.39, 12.7], [-1.41, -4.14, 12.83], [-0.0, -2.89, 12.96], [0.0, -7.04, 13.8], [-1.42, -3.99, 14.71], [-0.01, -2.76, 14.85], [2.83, -8.66, 14.93], [-1.44, -5.66, 15.79], [-0.05, -2.65, 16.77], [2.84, -8.46, 16.91], [-4.09, -7.32, 16.95], [-0.12, -4.42, 17.87], [-1.41, -9.59, 6.68], [-2.82, -8.42, 6.9], [1.41, -7.18, 6.93], [-1.41, -11.15, 7.85], [-2.82, -8.17, 8.71], [1.41, -6.93, 8.79], [2.82, -5.68, 8.92], [1.41, -2.65, 9.83], [1.41, -6.78, 10.69], [2.82, -5.55, 10.81], [1.41, -4.29, 10.95], [-1.41, -8.43, 11.82], [2.82, -5.39, 12.7], [1.41, -4.14, 12.83], [-1.41, -10.07, 12.96], [2.82, -7.04, 13.8], [1.41, -4.01, 14.71], [-1.4, -9.94, 14.85], [-2.82, -8.72, 14.97], [1.41, -5.65, 15.83], [-1.36, -9.83, 16.77], [-2.81, -8.66, 16.84], [-1.54, -7.32, 16.96], [-1.27, -11.6, 17.87], [1.41, -9.59, 6.68], [-0.0, -8.42, 6.9], [-0.0, -0.0, 6.93], [1.41, -11.15, 7.85], [-0.0, -8.17, 8.71], [-0.0, -14.11, 8.79], [-2.82, -5.68, 8.92], [-0.0, -9.82, 9.83], [0.0, -13.96, 10.69], [-2.82, -5.55, 10.81], [0.0, -11.47, 10.95], [1.41, -8.43, 11.82], [-2.82, -5.4, 12.7], [0.0, -11.32, 12.83], [1.41, -10.07, 12.96], [-2.82, -7.06, 13.82], [0.02, -11.16, 14.71], [1.41, -9.88, 14.84], [-0.01, -8.66, 14.93], [0.04, -12.84, 15.79], [1.41, -9.59, 16.72], [-0.02, -8.46, 16.91], [1.41, -7.2, 17.11], [1.42, -11.27, 17.94], [1.4, -3.39, 31.72], [-0.71, -1.36, 31.09], [1.4, -8.74, 30.98], [1.41, -6.53, 30.71], [3.52, -6.62, 30.23], [1.4, -4.46, 30.23], [-0.71, -11.65, 29.79], [-0.71, -2.25, 29.11], [1.41, -9.55, 29.16], [3.52, -7.31, 28.45], [1.4, -5.1, 27.82], [-0.71, -12.32, 27.67], [-0.7, -3.1, 27.04], [1.41, -3.05, 27.01], [3.52, -8.15, 26.54], [1.41, -8.09, 26.37], [-2.82, -5.81, 25.75], [3.52, -6.06, 25.71], [1.41, -3.81, 25.06], [-0.71, -1.56, 24.41], [1.41, -8.98, 24.37], [1.4, -6.75, 23.74], [3.52, -6.64, 23.62], [1.41, -4.64, 23.09], [-0.71, -11.68, 23.01], [-0.7, -2.32, 22.39], [1.41, -9.69, 22.34], [3.57, -7.47, 21.67], [1.41, -5.23, 20.88], [-0.63, -12.67, 21.03], [-0.71, -3.19, 20.32], [1.4, -3.09, 20.32], [3.52, -8.23, 19.81], [1.41, -8.24, 19.68], [-2.82, -6.55, 18.42], [3.55, -6.13, 19.05], [1.4, -10.56, 31.72], [-0.71, -8.54, 31.09], [-2.82, -8.74, 30.98], [-2.82, -6.53, 30.71], [-0.71, -6.62, 30.23], [1.4, -11.63, 30.23], [-0.71, -4.47, 29.79], [-0.71, -9.43, 29.11], [-2.82, -9.55, 29.16], [-0.71, -7.31, 28.45], [-2.82, -5.1, 27.82], [-0.71, -5.14, 27.67], [-0.7, -10.28, 27.04], [1.41, -10.23, 27.01], [-0.71, -8.15, 26.54], [-2.82, -8.09, 26.37], [1.41, -5.81, 25.75], [-0.71, -6.06, 25.71], [1.41, -10.98, 25.06], [-0.71, -8.73, 24.41], [-2.82, -8.98, 24.37], [-2.82, -6.76, 23.76], [-0.71, -6.64, 23.62], [1.41, -11.81, 23.13], [-0.7, -4.5, 23.0], [-0.71, -9.5, 22.39], [1.41, -2.52, 22.3], [-0.76, -7.48, 21.67], [-2.82, -5.19, 20.97], [-0.79, -5.5, 21.03], [-0.71, -10.37, 20.32], [1.4, -10.21, 20.32], [-0.7, -8.23, 19.82], [-2.82, -8.45, 19.26], [1.41, -6.37, 19.01], [-0.73, -6.13, 19.05]], "relaxed_positions_A": [[-0.0, -2.41, 6.68], [2.82, -8.42, 6.9], [-1.41, -7.18, 6.93], [-0.0, -3.98, 7.85], [2.82, -8.17, 8.71], [-1.41, -6.93, 8.79], [-0.0, -5.68, 8.92], [-1.41, -2.65, 9.83], [-1.41, -6.78, 10.69], [-0.0, -5.55, 10.81], [-1.41, -4.29, 10.95], [0.0, -1.25, 11.82], [0.0, -5.4, 12.7], [-1.41, -4.15, 12.83], [-0.0, -2.9, 12.95], [-0.0, -7.05, 13.82], [-1.42, -4.0, 14.71], [-0.01, -2.78, 14.84], [2.84, -8.67, 14.94], [-1.45, -5.69, 15.78], [-0.04, -2.69, 16.75], [2.83, -8.49, 16.88], [-4.09, -7.34, 16.94], [-0.15, -4.45, 17.88], [-1.41, -9.59, 6.68], [-2.82, -8.42, 6.9], [1.41, -7.18, 6.93], [-1.41, -11.15, 7.85], [-2.82, -8.17, 8.71], [1.41, -6.93, 8.79], [2.82, -5.68, 8.92], [1.41, -2.65, 9.83], [1.41, -6.78, 10.69], [2.82, -5.55, 10.81], [1.41, -4.29, 10.95], [-1.41, -8.43, 11.82], [2.82, -5.4, 12.7], [1.41, -4.15, 12.82], [-1.41, -10.07, 12.95], [2.82, -7.05, 13.82], [1.41, -4.02, 14.71], [-1.4, -9.95, 14.84], [-2.82, -8.72, 14.96], [1.41, -5.66, 15.83], [-1.37, -9.86, 16.75], [-2.82, -8.68, 16.82], [-1.54, -7.34, 16.94], [-1.26, -11.62, 17.88], [1.41, -9.59, 6.68], [-0.0, -8.42, 6.9], [-0.0, -0.0, 6.93], [1.41, -11.15, 7.85], [-0.0, -8.17, 8.71], [-0.0, -14.11, 8.79], [-2.82, -5.68, 8.92], [-0.0, -9.82, 9.83], [0.0, -13.96, 10.69], [-2.82, -5.55, 10.81], [0.0, -11.47, 10.95], [1.41, -8.43, 11.82], [-2.82, -5.41, 12.7], [0.0, -11.33, 12.83], [1.41, -10.08, 12.95], [-2.82, -7.07, 13.81], [0.01, -11.18, 14.71], [1.41, -9.9, 14.83], [-0.02, -8.67, 14.94], [0.04, -12.87, 15.78], [1.41, -9.64, 16.71], [-0.02, -8.49, 16.88], [1.41, -7.23, 17.06], [1.41, -11.32, 17.91], [1.41, -3.5, 31.74], [-0.7, -1.48, 31.11], [1.41, -8.86, 31.0], [1.41, -6.64, 30.73], [3.52, -6.74, 30.25], [1.4, -4.57, 30.25], [-0.71, -11.76, 29.81], [-0.71, -2.37, 29.13], [1.41, -9.67, 29.18], [3.52, -7.43, 28.47], [1.41, -5.21, 27.84], [-0.71, -12.43, 27.69], [-0.7, -3.22, 27.06], [1.41, -3.16, 27.03], [3.52, -8.27, 26.56], [1.41, -8.21, 26.39], [-2.82, -5.92, 25.77], [3.52, -6.18, 25.73], [1.41, -3.92, 25.08], [-0.71, -1.67, 24.43], [1.41, -9.1, 24.39], [1.41, -6.9, 23.77], [3.52, -6.73, 23.62], [1.41, -4.75, 23.12], [-0.7, -11.75, 22.99], [-0.69, -2.42, 22.4], [1.41, -9.78, 22.36], [3.58, -7.58, 21.68], [1.41, -5.33, 20.9], [-0.67, -12.79, 21.01], [-0.7, -3.25, 20.34], [1.41, -3.14, 20.23], [3.53, -8.27, 19.79], [1.41, -8.35, 19.64], [-2.82, -6.57, 18.43], [3.56, -6.13, 19.01], [1.41, -10.68, 31.74], [-0.7, -8.65, 31.11], [-2.82, -8.86, 31.0], [-2.82, -6.64, 30.73], [-0.71, -6.74, 30.25], [1.4, -11.75, 30.25], [-0.71, -4.59, 29.81], [-0.71, -9.54, 29.13], [-2.82, -9.67, 29.18], [-0.71, -7.43, 28.47], [-2.82, -5.21, 27.84], [-0.71, -5.26, 27.69], [-0.7, -10.39, 27.06], [1.41, -10.34, 27.03], [-0.71, -8.27, 26.56], [-2.82, -8.21, 26.39], [1.41, -5.92, 25.77], [-0.7, -6.18, 25.73], [1.41, -11.1, 25.08], [-0.71, -8.85, 24.43], [-2.82, -9.1, 24.39], [-2.82, -6.89, 23.78], [-0.71, -6.73, 23.62], [1.41, -11.91, 23.15], [-0.71, -4.58, 22.99], [-0.72, -9.6, 22.4], [1.41, -2.66, 22.29], [-0.76, -7.58, 21.68], [-2.82, -5.22, 20.97], [-0.74, -5.62, 21.01], [-0.71, -10.43, 20.34], [1.41, -10.32, 20.35], [-0.71, -8.27, 19.79], [-2.82, -8.51, 19.23], [1.41, -6.45, 18.97], [-0.74, -6.13, 19.01]], "largest_force_eV_per_A": 0.039}, "run_times": ["structure search with the learned potential PET-MAD and D3 (144 atoms): 537 s on 16 vCPUs (AMD EPYC).", "r²SCAN+rVV10 relaxation of a slab in our DFT code, 7 runs (72 to 144 atoms): 35 to 1,374 s each on 16 vCPUs (AMD EPYC, Intel Xeon).", "r²SCAN+rVV10 single point of a slab in our DFT code, 3 runs (144 atoms): 221 to 482 s each on 60 vCPUs (AMD EPYC, Intel Xeon).", "r²SCAN+rVV10 single point of a slab in our DFT code, 4 runs (72 atoms): 64 to 269 s each on 16 vCPUs (AMD EPYC)."]}